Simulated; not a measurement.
{"property": "binding of a point defect to a dislocation", "host": "GaP", "host_structure": "zinc-blende", "dislocation": "perfect screw dislocation", "burgers_vector": "1/2⟨110⟩, 3.86 Å long", "line": "⟨110⟩", "form": "glide set, reconstructed with a double period, which in r²SCAN lies 0.04 eV/Å above the lowest form found", "defect": "Sn in place of Ga", "series": ["Substitutes for Ga, and its vacancy, at the perfect screw dislocation (glide set) in GaP, by defect", "Sn in place of Ga at the dislocations of GaP, by dislocation"], "definition": "The defect's energy in the perfect crystal less that at its best place found at the core, each over the same cell without it, so that a positive value means attraction. The defect is defined by the atoms added and removed, and may take any shape. The main value has the Fermi level at the middle of each method's own gap, and on each side the charge that HSE06 makes stable there, among those found. The cores' own bands keep their filling.", "cell": "A periodic cell of 576 atoms, 15.4 Å long along the line, has two straight dislocations of opposite sign. Each lies 19 Å from the nearest other, and the cell was strained to cancel its mean stress, except along the line. They were begun undissociated, and the cell is too small for widely split partials. One dislocation takes the defect.", "method": "Plane-wave PAW DFT in our DFT code, at 0 K, with no vibrations or spin–orbit coupling. Every run has a cutoff of 330 eV (the middle of its fade, and below the program's default for many elements) and Gaussian smearing of 0.01 eV. r²SCAN relaxed the structures, at its own lattice. The values in HSE06 and a dielectric-dependent r²SCAN hybrid (10.7% exact exchange, which is 1/ε∞ in r²SCAN) are single points on those. Each supercell's energy follows our DFT code's search for lower electronic states, magnetic ones included. The reference is a perfect supercell of 576 atoms with the same length along the line. Forces are under 0.02 eV/Å, at the k-point (¼, ¼, ¼). Charged cells have Kumagai and Oba's correction, with r²SCAN's static permittivity (a mean of 11.4), and the two cells are aligned by the potential at the atoms farthest from the cores. A charge counts only where our own test finds its carriers bound to the defect, and not spread through the cell or along a core. A carrier that only a hybrid's own relaxation would trap is missed.", "search": "At the core the learned potential PET-MAD made 63 relaxations, from unlike sites and from random leaps. At each charge of the main search another learned potential relaxed 43 starts. DFT relaxed 27 structures: the lowest of those and some sites picked for their strain or bonding, and at other charges its own lowest and some with a bond opened. The perfect crystal was searched likewise, with 4 in DFT.", "known_errors": "This kind of calculation missed its small check against measurements. In Si, r²SCAN binds neutral O 44% and neutral B 90% more strongly than measured, and neutral Au 53% more weakly, though measurements average over sites. A weaker check of sites, mostly against images of nitride alloys, passed with 9 of 10: in eight cases in GaN, AlN and diamond (four from one experiment) r²SCAN puts the solute on the observed side of the core, as its size alone would, and in GaN it picks the dislocation that gathers more Al, but not the one that gathers more Mg. Binding energies in other hosts, and the charge levels, are unchecked. In 15 repeats, a cell with 1.8 times the atoms changed r²SCAN's binding by 0.025 eV (3%) on average, and by up to 0.08 eV (20%) for a charged dopant in GaAs. In 5, a longer line changed it by 0.016 eV (1%) on average. In 29 random cases, two searches from different seeds, one twice as wide and neither with exchanges of atoms, gave main values within 0.05 eV in 25. For a vacancy and an interstitial in SiC they differed by 0.6 and 0.7 eV (19 and 66%). In 6 cases the energy at some charge differed by over 0.1 eV, so the other charges and the levels are less sure. On 67 bindings in 14 semiconductors, r²SCAN in VASP differed by 0.024 eV (2%) on average, and at most by 0.18 eV (43%), for Cu in InP. That leaves out five in which VASP ended in another spin state, and those in which it gave no value. In 58 tests of r²SCAN, PBEsol and RPBE on small cells, these settings gave forces within 0.5% of those at 600 eV with the default cores.", "charge": {"at_the_core": 1, "in_the_perfect_crystal": 1}, "binding_energy_eV": {"r²SCAN": 0.57, "HSE06": 0.57, "dielectric-dependent r²SCAN hybrid": 0.58}, "agreement": "All find attraction. They span 0.01 eV, or 2% of their mean size.", "by_charge": {"+1": {"r²SCAN at the core": "3 P + 1 Ga at 2.50–2.85 Å, 0.0 μB", "r²SCAN in the perfect crystal": "4 P at 2.50 Å, 0.0 μB", "binding_eV": {"r²SCAN": 0.57, "HSE06": 0.57}}, "0": {"r²SCAN at the core": "3 P + 1 Ga at 2.46–2.74 Å, 1.0 μB", "r²SCAN in the perfect crystal": "leaves electrons in a band"}, "−1": {"r²SCAN at the core": "3 P + 1 Ga at 2.42–2.68 Å, 0.0 μB", "r²SCAN in the perfect crystal": "leaves electrons in a band"}, "−2": {"r²SCAN at the core": "4 P at 2.57–2.76 Å, 1.0 μB, but not stable while the clean core is neutral, so the core itself may hold these carriers", "r²SCAN in the perfect crystal": "not calculated"}, "−3": {"r²SCAN at the core": "4 P at 2.57–2.80 Å, 0.0 μB, but not stable while the clean core is neutral, so the core itself may hold these carriers", "r²SCAN in the perfect crystal": "not calculated"}}, "charge_levels": {"about": "Transitions between the charges that count, in eV above the perfect crystal's valence edge, so with no shallow, hydrogen-like ones. HSE06 has only the charges that r²SCAN makes stable, or nearly so, in or near its gap, at the core or in the crystal. The core's are given only within the window in which the clean core stays neutral, as judged by the clean array's bands and by opening a bond to trap two carriers. Here it's narrowed by a deeper trap, which separate runs found by relaxing a guest's charged form without the guest.", "r²SCAN": {"crystal's_gap": 1.85, "in_the_perfect_crystal": "none found", "window": [0.16, 1.29], "at_the_core": {"+1/0": 0.96, "0/−1": 1.19}, "binding_eV_with_the_Fermi_level_at_the_window's_ends": [0.57, 1.0]}, "HSE06": {"crystal's_gap": 2.23, "in_the_perfect_crystal": "none found", "window": [0.4, 1.68], "at_the_core": {"+1/0": 1.31, "0/−1": 1.46}, "binding_eV_with_the_Fermi_level_at_the_window's_ends": [0.57, 1.15]}}, "by_place": {"about": "r²SCAN's binding at each unlike place that it relaxed, with the charge +1 there and in the perfect crystal.", "columns": ["x from the core's middle (Å)", "y", "the clean site's volume (% over the crystal's)", "nearest atoms", "binding (eV)"], "rows": [[-1.0, 0.7, 8.3, "3 P + 1 Ga at 2.50–2.85 Å", 0.57], [-1.0, 0.7, 8.1, "3 P + 1 Ga at 2.50–2.84 Å", 0.57], [1.2, 3.7, 2.1, "4 P at 2.45–2.62 Å", 0.15], [-3.0, -2.5, 2.4, "4 P at 2.46–2.61 Å", 0.13], [-4.3, 0.6, -3.0, "4 P at 2.47–2.53 Å", 0.11], [9.4, -8.9, 0.2, "4 P at 2.50 Å", 0.01, "between the dislocations"]]}, "structures_in_r²SCAN": {"about": "Of the main states. Atoms are given in Å from the guest, with z along the line, and at the core y normal to {111}. The crystal's nearest neighbours are 2.36 Å apart. A Löwdin charge depends on its basis, and suits only a comparison of the two places.", "clean_core": {"period_ang": 7.71, "in_7.71_ang_of_line": {"rings_of_3_4_5_or_7_atoms": {"5": 4, "7": 8}, "atoms_without_their_four_usual_neighbours": {"Ga bonded to 1 Ga and 3 P": 2, "P bonded to 3 Ga and 1 P": 2}}, "shortest_and_longest_bonds_ang": {"Ga–P": [2.3, 2.52], "P–P": [2.3, 2.3], "Ga–Ga": [2.62, 2.62]}, "least_and_greatest_bond_angle_deg": [91, 127]}, "at_the_core": {"ang_from_the_core's_middle": 1.2, "clean_site's_Voronoi_volume_percent_over_the_crystal's": 8.3, "clean_site's_neighbours": {"Ga": 1, "P": 3}, "electron's_potential_energy_at_the_clean_site_over_the_far_atoms'_eV": 0.25, "nearest_atoms": "3 P + 1 Ga at 2.50–2.85 Å", "ang_off_its_site": 0.12, "host_atoms_that_moved_over_0.3_bonds": 0, "Lowdin_charge_e": 0.4, "moment_added_to_the_cell_muB": 0.0, "charge_correction_eV": 0.06, "atoms": ["Sn 0.00 0.00 0.00", "P 0.06 2.47 0.38", "P 1.60 -1.13 1.58", "P -2.18 -0.88 1.00", "Ga -0.15 0.05 -2.84", "Ga -3.37 -0.07 -0.94", "Ga -1.11 3.19 -1.52", "Ga 1.44 -3.38 0.51", "P -2.24 -0.90 -2.82", "Ga 2.34 3.01 -0.14", "Ga 3.71 -0.15 1.16", "Ga -1.10 3.06 2.42", "P -0.78 -4.00 -0.21", "Ga -2.02 -3.23 1.57", "P 0.04 2.32 -3.44", "P -3.29 2.29 -1.23"]}, "in_the_perfect_crystal": {"nearest_atoms": "4 P at 2.50 Å", "ang_off_its_site": 0.0, "host_atoms_that_moved_over_0.3_bonds": 0, "Lowdin_charge_e": 0.58, "moment_added_to_the_cell_muB": 0.0, "charge_correction_eV": 0.07, "atoms": ["Sn 0.00 0.00 0.00", "P 1.18 -0.83 -2.04", "P 1.18 -0.83 2.04", "P -2.35 -0.83 0.00", "P 0.00 2.50 0.00", "Ga -0.02 0.01 -3.91", "Ga -0.02 0.01 3.91", "Ga -3.38 0.01 -1.97", "Ga -3.38 0.01 1.97", "Ga -1.14 3.18 1.97", "Ga -1.14 3.18 -1.97", "Ga 2.28 3.18 0.00", "Ga 3.40 0.01 -1.94", "Ga -2.24 -3.21 0.00", "Ga 1.12 -3.21 -1.94", "Ga 1.12 -3.21 1.94", "Ga 3.40 0.01 1.94"]}}, "run_times": ["r²SCAN relaxation of the host alone in the dipole's cell, with a search for lower electronic states, in our DFT code (576 atoms): 46 s on one H200.", "a search of a defect's sites and shapes, with the learned potential PET-MAD, 2 runs (576 atoms): 151 to 327 s each on 16 vCPUs (AMD EPYC, AMD EPYC 9755).", "r²SCAN relaxation of the defect in the dipole's cell, with a search for lower electronic states, in our DFT code, 27 runs (576 atoms): 43 to 154 s each on one H100.", "relaxations with a learned potential, and not DFT, 8 runs (576 atoms): 4 to 10 s each on one shared H100.", "r²SCAN relaxation of the host after the guest has left, in the dipole's cell, with a search for lower electronic states, in our DFT code (576 atoms): 47 s on one H100.", "HSE06 single point of the defect in the dipole's cell, with a search for lower electronic states, in our DFT code, 5 runs (576 atoms): 89 to 107 s each on one H100.", "HSE06 single point of the host alone in the dipole's cell, with a search for lower electronic states, in our DFT code (576 atoms): 79 s on one H200.", "r²SCAN relaxation of carriers that the clean core traps, in the dipole's cell, with a search for lower electronic states, in our DFT code, 4 runs (576 atoms): 43 to 82 s each on one H200.", "HSE06 single point of carriers that the clean core traps, in the dipole's cell, with a search for lower electronic states, in our DFT code (576 atoms): 101 s on one H100.", "HSE06 single point of carriers that the clean core traps, in the dipole's cell, with a search for lower electronic states, in our DFT code, 2 runs (576 atoms): 78 to 92 s each on one H200.", "dielectric-dependent r²SCAN hybrid single point of the defect in the dipole's cell, with a search for lower electronic states, in our DFT code (576 atoms): 119 s on one H100.", "dielectric-dependent r²SCAN hybrid single point of the host alone in the dipole's cell, with a search for lower electronic states, in our DFT code (576 atoms): 114 s on one H200.", "r²SCAN relaxation of the host alone in the perfect supercell, with a search for lower electronic states, in our DFT code (576 atoms): 35 s on one H200.", "r²SCAN relaxation of the defect in the perfect supercell, with a search for lower electronic states, in our DFT code, 4 runs (576 atoms): 42 to 102 s each on one H200.", "HSE06 single point of the defect in the perfect supercell, with a search for lower electronic states, in our DFT code (576 atoms): 82 s on one H200.", "HSE06 single point of the host alone in the perfect supercell, with a search for lower electronic states, in our DFT code (576 atoms): 79 s on one H200.", "dielectric-dependent r²SCAN hybrid single point of the defect in the perfect supercell, with a search for lower electronic states, in our DFT code (576 atoms): 114 s on one H200.", "dielectric-dependent r²SCAN hybrid single point of the host alone in the perfect supercell, with a search for lower electronic states, in our DFT code (576 atoms): 112 s on one H200."]}